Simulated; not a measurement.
{"formula": "Sc5Ag2", "space_group": "Ibam", "property": "electric field gradients and quadrupole couplings", "method": {"name": "r²SCAN", "program": "dft", "known_error": "In our tests on 74 crystals, none a known magnet or with a U, 83 quadrupole couplings lay typically 10% from the measured ones, but small ones can be far off, and in four salts with nearly degenerate d orbitals Fe's Mössbauer splittings were mostly 1.6 to 3 times too large."}, "notes": ["The gradients are for atoms at rest. Vzz is the tensor's principal value of largest size. A coupling is the size of eQVzz/h, for the isotope's tabulated quadrupole moment Q (Stone, IAEA, INDC(NDS)-0833, 2021). A site's number counts its element's sites in the structure's order.", "The gradients are those of the magnetic state, whose order, uneven filling of the orbitals or slight distortion can give a site a gradient or an asymmetry that the structure's symmetry forbids. Where it makes a site's atoms differ, the largest is given. An NQR line leaves out the hyperfine field of that order, which would split it."], "caution": "Some of these results are doubtful; see the notes after them.", "structure": {"cell": {"a": 6.823, "b": 14.349, "c": 6.368}, "sites": [["Sc", "4a", 0, 0, 0.25], ["Sc", "8g", 0, 0.2268, 0.25], ["Sc", "8j", 0.1484, 0.4105, 0], ["Ag", "8j", 0.2424, 0.6206, 0]], "relaxed_in": "r²SCAN", "starting_structure": "a calculated one from the Alexandria database"}, "values": {"sites": {"Sc1": {"Vzz_1e21_V_per_m2": 0.99, "asymmetry": 0.77, "Vzz_axis": "along a", "isotope": "45Sc", "quadrupole_coupling_size_MHz": 5.27, "highest_NQR_line_MHz": 1.06}, "Sc2": {"Vzz_1e21_V_per_m2": 0.75, "asymmetry": 0.27, "Vzz_axis": "at 85° to its shortest bond (to Ag)", "isotope": "45Sc", "quadrupole_coupling_size_MHz": 3.97, "highest_NQR_line_MHz": 0.845}, "Sc3": {"Vzz_1e21_V_per_m2": 1.75, "asymmetry": 0.22, "Vzz_axis": "at 70° to its shortest bond (to Ag)", "isotope": "45Sc", "quadrupole_coupling_size_MHz": 9.33, "highest_NQR_line_MHz": 1.99}, "Ag": {"Vzz_1e21_V_per_m2": 9.27, "asymmetry": 0.39}}}, "ground_state": {"method": "r²SCAN", "program": "dft", "energy_above_hull_meV_per_atom": 70, "magnetic_order": "ferromagnetic", "kind_of_order_is_decided_in_this_method": false}, "notes_on_the_results": {"notes": ["At Ag, a coarser mesh of k-points may change the gradient by up to a quarter, or by 0.04 × 10²¹ V/m² where it is small.", "The remaining notes are on the crystal's structure and ground state.", "The magnetic order is undecided, since the lowest states are too close to rank with confidence. DFT often gives a metal weak moments that the real one lacks, so this one's may not be real."]}, "run_times": {"this_property": ["r²SCAN single point with electric field gradients, 2 runs (14 atoms, spin-polarised): 29 s (320 k-points) and 1.9 min (600 k-points) on 16 vCPUs."]}}